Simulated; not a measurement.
{"material": "amorphous SiO₂/largely crystalline HfO₂ with an oxide layer of 75% Sr and 25% Ta", "family": "dipole layers between amorphous silica and largely crystalline hafnia", "design": {"dopant": "Sr", "codopant": "Ta", "share": 25}, "added_cations_1e14_per_cm2": {"Sr": 5.44, "Ta": 1.81}, "method": "Learned potentials made this structure. NEP89 quenched the two films, and PET-MAD relaxed them, and then, with every mass set to 25 u, melted the middle of the stack at 5000 K, held it at 3200 K for 4.5 ps, cooled it to 1400 K in 9 ps and then to 100 K, and relaxed it. r²SCAN at 500 eV (PAW, Γ point, dipole correction) then relaxed it for up to 12 steps, towards 0.12 eV/Å. Atoms tagged 0 stayed where the potentials put them, and those tagged 2 moved as one body. The undoped stacks' and crystalline oxides' values were calculated beforehand in the DFT code, with the same PAW files. A threshold shift is the vacuum step of a blank, which is the same stack with a layer of HfO₂, less this stack's.", "check_against_measurements": "This method missed its check: for six elements, differences between mean shifts were 0.32 V off, where 0.25 was allowed and predicting no change gives 0.44. That supports a large change's direction, and not its size. The other quantities are unchecked. Measured with Sr alone, in other stacks: the most negative of five caps of unknown dose (Kirsch et al., Applied Physics Letters, 2008), whose shifts were 0.25 to 0.6 V in size (Sivasubramani et al., VLSI Symposium 2007).", "limits": "There is no silicon channel, gate metal or fixed charge, and the layer was put at the interface by hand. The potentials have no explicit long-range electrostatics. PET-MAD's energies favour large dipoles more than r²SCAN's do, so it probably exaggerates differences between layers. The slab's free faces can set its gap. The melt's height is fixed by an assumed volume for each oxide, which the added thickness mostly repeats.", "note": "This is one small glass. Its step scatters from glass to glass by 0.6 to 1.2 V, depending on the layer, so only the mean of many is a prediction. A state's shares are as the DFT code divides it among the atoms, and another division would give other shares.", "zero_of_the_shifts": "The blank only adds HfO₂ to HfO₂, which should shift nothing, yet its vacuum step lies 0.26 ± 0.05 V from that of the stack with no layer, for an unknown cause. So the zero of these shifts is unsure by about that much, and those from the blank were mostly more negative than the measured ones.", "threshold_shift_of_all_cells_V": {"mean": -0.908, "standard_error": 0.078, "cells": 128, "mean_from_the_stack_with_no_layer": -0.643}, "r2SCAN": {"vacuum_step_hafnia_less_silica_eV": -2.279, "slab_gap_eV": 3.012, "highest_filled_state_shares": {"O": 0.95, "Si": 0.04, "Hf": 0.0, "Sr": 0.01, "Ta": 0.0}, "lowest_empty_state_shares": {"O": 0.38, "Si": 0.0, "Hf": 0.29, "Sr": 0.01, "Ta": 0.33}, "threshold_shift_V": 0.635, "largest_force_left_eV_per_angstrom": 0.062, "dopants": {"Sr": {"effective_coordination_number": 4.83, "oxygen_bond_angstrom": 2.534, "share_of_its_oxygens_on_Si": 0.52, "share_of_its_oxygens_on_Hf": 0.57}, "Ta": {"effective_coordination_number": 4.37, "oxygen_bond_angstrom": 1.891, "share_of_its_oxygens_on_Si": 0.33, "share_of_its_oxygens_on_Hf": 0.44}}, "Si_O_Si_bridges": 41, "oxygens_on_one_Si": 14, "O_O_bonds": 0}, "structure_from_the_learned_potentials": {"cell_angstrom": [10.5, 10.5, 29.0], "elements": "O O O O O O Si Si Si O O O Si O Si Si Si Si O O O O O Si O O O Si O O Si O O O Si O O O Si O O Si O O O O O Si Si O Si O O O O O Si O O Si O Si O Si Si Si O O Si O O O O Hf Hf O Hf Hf O O Hf O O O Hf O O O O O O O Hf O Hf O O O O O Hf Hf O O O Hf Hf Hf O Hf O Hf O O O Hf O Hf O O O O O Hf O O O O O Hf O O Hf O Hf O O O Hf O O Hf Hf O Sr O O O Sr O O O Ta O O Ta Sr O Sr Sr O O Sr", "tags": "1100110000001101000110000111010110110110110000010000101110000101010101111222211212222121212221212122212221121111211212122121111222121111111122121111111111111111111", "positions_angstrom": [[3.485, 7.34, 10.815], [2.817, 4.969, 10.338], [2.245, 6.961, 5.956], [9.739, 0.756, 5.169], [9.772, 1.743, 9.691], [7.749, 10.401, 9.546], [4.377, 3.445, 6.737], [8.325, 4.834, 6.517], [2.793, 5.748, 6.884], [3.972, 4.904, 6.105], [1.731, 2.239, 8.807], [9.006, 8.667, 5.497], [5.855, 9.596, 12.109], [7.332, 9.632, 12.654], [6.05, 4.673, 8.745], [8.626, 0.891, 10.511], [5.438, 9.182, 6.573], [8.047, 7.608, 6.294], [8.058, 1.578, 6.94], [2.545, 3.609, 12.662], [4.44, 5.605, 12.645], [2.16, 9.079, 7.706], [0.265, 2.458, 6.746], [9.608, 6.411, 8.528], [4.755, 3.789, 8.297], [6.847, 3.886, 9.906], [9.783, 5.337, 16.486], [0.566, 10.11, 11.246], [3.973, 8.956, 5.898], [7.872, 4.524, 12.26], [6.451, 1.424, 6.817], [5.674, 3.131, 12.332], [1.23, 5.844, 12.515], [10.213, 9.863, 7.376], [1.823, 4.638, 11.6], [0.692, 3.643, 10.925], [1.187, 9.284, 5.299], [5.377, 5.935, 9.56], [4.263, 9.18, 14.324], [9.506, 5.06, 7.63], [9.367, 6.185, 10.057], [8.237, 5.041, 16.958], [5.422, 9.258, 8.216], [1.712, 4.614, 7.356], [3.032, 2.526, 6.623], [6.487, 8.022, 6.167], [5.645, 2.652, 6.105], [3.739, 6.167, 9.717], [9.346, 2.083, 6.08], [3.34, 6.514, 8.196], [2.411, 8.58, 6.17], [6.914, 4.845, 7.364], [7.744, 1.94, 11.347], [8.411, 7.38, 7.903], [0.676, 9.455, 9.814], [1.182, 9.235, 12.418], [0.764, 2.233, 10.123], [0.404, 7.352, 8.299], [8.251, 6.157, 5.58], [1.647, 2.975, 7.378], [6.047, 0.08, 6.014], [4.201, 7.129, 12.275], [5.942, 1.275, 8.35], [7.046, 3.417, 11.468], [10.173, 9.781, 5.755], [6.131, 10.389, 9.196], [8.738, 3.546, 5.596], [5.464, 10.238, 10.654], [0.667, 8.96, 8.32], [3.059, 9.897, 15.125], [3.432, 7.895, 13.528], [4.686, 10.17, 13.096], [7.324, 5.495, 15.749], [2.158, 4.58, 22.299], [9.155, 4.574, 22.305], [0.406, 0.438, 22.007], [0.411, 7.163, 23.4], [7.316, 7.151, 19.778], [3.371, 8.294, 17.419], [7.409, 5.689, 22.02], [1.156, 0.384, 18.984], [7.409, 0.44, 22.014], [5.66, 6.019, 23.831], [0.39, 3.16, 21.816], [3.907, 1.91, 23.4], [9.19, 7.154, 20.135], [2.156, 0.77, 23.817], [2.276, 4.467, 20.257], [5.655, 3.208, 23.784], [9.652, 9.952, 20.008], [2.166, 8.463, 23.763], [3.925, 8.412, 21.811], [0.402, 1.911, 23.399], [5.202, 7.205, 19.307], [3.916, 7.165, 23.399], [1.034, 3.501, 17.507], [9.162, 8.46, 23.777], [0.562, 5.808, 18.877], [2.162, 6.023, 23.823], [2.15, 3.21, 23.766], [5.661, 9.825, 22.295], [0.586, 7.675, 19.827], [9.158, 0.765, 23.825], [3.911, 0.44, 22.005], [5.666, 8.461, 23.775], [7.273, 3.501, 19.432], [1.722, 9.042, 16.403], [5.661, 4.574, 22.308], [5.134, 2.691, 18.882], [4.103, 1.419, 19.938], [2.043, 9.528, 20.248], [3.863, 5.562, 19.591], [5.653, 0.765, 23.823], [7.419, 1.478, 19.413], [2.617, 7.116, 19.861], [7.405, 1.911, 23.407], [5.797, 4.783, 20.213], [9.157, 9.824, 22.298], [3.289, 5.214, 17.718], [9.164, 6.018, 23.829], [3.915, 3.161, 21.818], [8.77, 0.403, 16.997], [3.913, 5.687, 22.015], [0.856, 7.638, 13.663], [1.096, 0.653, 16.933], [7.554, 5.636, 18.38], [1.533, 6.986, 15.662], [9.149, 3.208, 23.783], [7.403, 3.158, 21.822], [2.159, 9.829, 22.291], [7.418, 8.862, 18.704], [0.408, 5.686, 22.014], [3.823, 8.778, 19.292], [0.328, 9.172, 14.952], [10.07, 2.088, 16.75], [9.111, 4.113, 20.156], [10.144, 1.787, 18.927], [5.208, 10.132, 20.146], [1.237, 5.526, 17.103], [2.061, 1.948, 19.904], [0.405, 8.411, 21.814], [7.414, 7.165, 23.406], [0.546, 3.555, 19.633], [7.415, 8.409, 21.817], [9.435, 4.674, 13.95], [10.35, 2.506, 14.908], [5.604, 7.936, 12.045], [3.308, 0.302, 18.473], [5.103, 6.572, 16.296], [0.656, 8.79, 18.156], [8.25, 3.422, 17.451], [5.538, 8.617, 15.1], [4.297, 3.727, 13.515], [9.513, 10.464, 11.528], [3.794, 2.181, 14.441], [8.332, 0.014, 18.782], [8.224, 9.046, 14.755], [1.328, 1.088, 11.198], [3.75, 2.803, 16.761], [1.741, 1.157, 13.789], [4.465, 4.557, 15.167], [9.481, 7.188, 13.554], [7.897, 6.918, 11.589]]}, "structure_after_r2SCAN": {"cell_angstrom": [10.5, 10.5, 29.0], "elements": "O O O O O O Si Si Si O O O Si O Si Si Si Si O O O O O Si O O O Si O O Si O O O Si O O O Si O O Si O O O O O Si Si O Si O O O O O Si O O Si O Si O Si Si Si O O Si O O O O Hf Hf O Hf Hf O O Hf O O O Hf O O O O O O O Hf O Hf O O O O O Hf Hf O O O Hf Hf Hf O Hf O Hf O O O Hf O Hf O O O O O Hf O O O O O Hf O O Hf O Hf O O O Hf O O Hf Hf O Sr O O O Sr O O O Ta O O Ta Sr O Sr Sr O O Sr", "tags": "1100110000001101000110000111010110110110110000010000101110000101010101111222211212222121212221212122212221121111211212122121111222121111111122121111111111111111111", "positions_angstrom": [[3.491, 7.351, 10.804], [2.836, 4.969, 10.318], [2.245, 6.961, 5.956], [9.739, 0.756, 5.169], [9.785, 1.718, 9.698], [7.753, 10.395, 9.572], [4.377, 3.445, 6.737], [8.325, 4.834, 6.517], [2.793, 5.748, 6.884], [3.972, 4.904, 6.105], [1.731, 2.239, 8.807], [9.006, 8.667, 5.497], [5.883, 9.641, 12.035], [7.374, 9.701, 12.524], [6.05, 4.673, 8.745], [8.648, 0.872, 10.54], [5.438, 9.182, 6.573], [8.047, 7.608, 6.294], [8.058, 1.578, 6.94], [2.589, 3.637, 12.641], [4.515, 5.638, 12.594], [2.16, 9.079, 7.706], [0.265, 2.458, 6.746], [9.608, 6.411, 8.528], [4.755, 3.789, 8.297], [6.881, 3.871, 9.87], [10.039, 5.298, 16.356], [0.614, 10.125, 11.23], [3.973, 8.956, 5.898], [7.899, 4.554, 12.216], [6.451, 1.424, 6.817], [5.71, 3.14, 12.255], [1.258, 5.847, 12.479], [10.213, 9.863, 7.376], [1.846, 4.635, 11.569], [0.701, 3.64, 10.926], [1.187, 9.284, 5.299], [5.388, 5.932, 9.567], [4.413, 9.187, 14.294], [9.506, 5.06, 7.63], [9.394, 6.173, 10.059], [8.503, 4.991, 16.832], [5.422, 9.258, 8.216], [1.712, 4.614, 7.356], [3.032, 2.526, 6.623], [6.487, 8.022, 6.167], [5.645, 2.652, 6.105], [3.752, 6.174, 9.708], [9.346, 2.083, 6.08], [3.34, 6.514, 8.196], [2.411, 8.58, 6.17], [6.914, 4.845, 7.364], [7.798, 1.952, 11.37], [8.411, 7.38, 7.903], [0.651, 9.457, 9.809], [1.284, 9.237, 12.361], [0.769, 2.232, 10.116], [0.404, 7.352, 8.299], [8.251, 6.157, 5.58], [1.647, 2.975, 7.378], [6.047, 0.08, 6.014], [4.264, 7.161, 12.231], [5.942, 1.275, 8.35], [7.097, 3.429, 11.429], [10.173, 9.781, 5.755], [6.137, 10.394, 9.181], [8.738, 3.546, 5.596], [5.428, 10.296, 10.618], [0.667, 8.96, 8.32], [3.263, 9.938, 15.134], [3.543, 7.925, 13.511], [4.76, 10.202, 13.069], [7.56, 5.333, 15.61], [2.463, 4.58, 22.162], [9.46, 4.574, 22.168], [0.712, 0.439, 21.871], [0.717, 7.164, 23.264], [7.612, 7.142, 19.647], [3.56, 8.25, 17.321], [7.714, 5.689, 21.884], [1.435, 0.396, 18.865], [7.714, 0.44, 21.878], [5.966, 6.02, 23.695], [0.696, 3.16, 21.68], [4.213, 1.911, 23.264], [9.484, 7.13, 20.02], [2.462, 0.771, 23.681], [2.562, 4.474, 20.128], [5.96, 3.208, 23.648], [9.9, 9.961, 19.923], [2.472, 8.464, 23.627], [4.23, 8.413, 21.675], [0.708, 1.912, 23.263], [5.486, 7.2, 19.162], [4.221, 7.166, 23.263], [1.299, 3.483, 17.374], [9.467, 8.461, 23.641], [0.856, 5.817, 18.723], [2.467, 6.024, 23.687], [2.455, 3.21, 23.63], [5.967, 9.826, 22.159], [0.874, 7.666, 19.703], [9.463, 0.766, 23.688], [4.216, 0.44, 21.869], [5.971, 8.462, 23.638], [7.565, 3.494, 19.321], [1.9, 9.021, 16.303], [5.966, 4.575, 22.171], [5.399, 2.697, 18.762], [4.395, 1.409, 19.806], [2.342, 9.537, 20.118], [4.148, 5.56, 19.452], [5.958, 0.765, 23.686], [7.671, 1.478, 19.317], [2.904, 7.112, 19.766], [7.711, 1.912, 23.27], [6.102, 4.792, 20.083], [9.462, 9.825, 22.161], [3.542, 5.208, 17.606], [9.47, 6.018, 23.692], [4.221, 3.161, 21.682], [9.0, 0.415, 16.892], [4.218, 5.688, 21.879], [0.929, 7.644, 13.586], [1.341, 0.666, 16.829], [7.844, 5.639, 18.23], [1.678, 7.003, 15.548], [9.454, 3.209, 23.646], [7.709, 3.159, 21.685], [2.465, 9.83, 22.155], [7.714, 8.851, 18.592], [0.713, 5.686, 21.878], [4.103, 8.766, 19.152], [0.498, 9.219, 14.877], [10.304, 2.084, 16.644], [9.412, 4.117, 20.028], [10.406, 1.77, 18.833], [5.507, 10.13, 20.008], [1.51, 5.506, 16.956], [2.348, 1.959, 19.767], [0.711, 8.411, 21.678], [7.719, 7.166, 23.27], [0.839, 3.548, 19.502], [7.72, 8.41, 21.68], [9.542, 4.658, 13.826], [10.492, 2.466, 14.793], [5.646, 7.982, 11.964], [3.596, 0.311, 18.338], [5.383, 6.519, 16.162], [0.885, 8.83, 18.076], [8.551, 3.391, 17.369], [5.719, 8.621, 15.014], [4.359, 3.751, 13.44], [9.572, 10.481, 11.57], [3.897, 2.187, 14.355], [8.596, 0.022, 18.683], [8.408, 9.26, 14.579], [1.373, 1.096, 11.174], [3.917, 2.715, 16.676], [1.899, 1.097, 13.715], [4.568, 4.554, 15.098], [9.55, 7.264, 13.508], [7.921, 6.942, 11.564]]}, "run_times": ["melt and quench of 2 cells with the learned potential PET-MAD, 64 runs (163 atoms): 2,571 to 5,003 s each on 4 vCPUs (AMD EPYC, Intel Xeon).", "r²SCAN relaxation, 128 runs (163 atoms): 130 to 856 s each on 16 vCPUs (AMD EPYC, Intel Xeon).", "HSE06 single point, 4 runs (163 atoms): 419 to 709 s each on 16 vCPUs (AMD EPYC, Intel Xeon)."]}